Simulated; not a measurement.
{"formula": "RbTlCaBr6", "space_group": "P-31c", "property": "spin–orbit splittings at the band edges", "method": {"name": "r²SCAN with spin–orbit coupling", "program": "dft", "known_error": "In our tests on 11 semiconductors with no atom heavier than tellurium, r²SCAN's split-off energies were typically 5% under the measured ones (in Carrier and Wei, arXiv:cond-mat/0403409), while its gaps are usually too narrow, and its spin splittings have had only one test against measurement (Sakano et al., arXiv:1205.3005)."}, "notes": ["The bands, and so the gap, were made self-consistent with spin–orbit coupling, with no atom moved.", "The crystal has an inversion, which with time reversal keeps every level twofold, so no band's spins are split.", "The remaining notes are on the crystal's structure and ground state.", "The gap of a halide in r²SCAN+rVV10 is typically 25 to 35% too narrow, by our tests.", "With spin–orbit coupling a gap in r²SCAN+rVV10 is usually too narrow, so it needn't be nearer the real one than the gap without."], "values": {"r²SCAN_gap_without_the_coupling_eV": 2.18, "r²SCAN_gap_with_the_coupling_eV": 2.06, "valence_top_at": "Γ", "conduction_bottom_at": "Γ", "valence_spin_splitting_meV": 0, "valence_spin_splitting_coefficient_α_eV_Å": 0, "conduction_spin_splitting_meV": 0, "conduction_spin_splitting_coefficient_α_eV_Å": 0}, "structure": {"cell": {"a": 7.332, "c": 14.294}, "sites": [["Rb", "2b", 0, 0, 0], ["Tl", "2c", "1/3", "2/3", 0.25], ["Ca", "2d", "2/3", "1/3", 0.25], ["Br", "12i", 0.0121, 0.3818, 0.1355]], "relaxed_in": "r²SCAN+rVV10", "starting_structure": "a calculated one from the Alexandria database"}, "ground_state": {"method": "r²SCAN+rVV10", "program": "dft", "energy_above_hull_meV_per_atom": 29, "magnetic_order": "none"}, "notes_on_the_results": {"notes": ["Without the coupling, neither edge is a threefold level that lies clear of the other bands, so no split-off energy is given."]}, "run_times": {"this_property": ["r²SCAN single point, 2 runs (18 atoms): 22 s (32 k-points) and 32 s (75 k-points) on 4 vCPUs (Intel Xeon).", "r²SCAN single point with band energies (18 atoms, 32 k-points, bands at 28 k-points): 12 s on 16 vCPUs (Intel Xeon).", "r²SCAN single point with band energies (18 atoms, 32 k-points, bands at 4 k-points): 27 s on 4 vCPUs (Intel Xeon).", "r²SCAN+SOC single point with band energies (18 atoms, 32 k-points, with a search for the band edges over many further k-points): 30 s on 16 vCPUs (Intel Xeon).", "Together these used 17 vCPU-minutes."]}}